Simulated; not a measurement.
{"formula": "Sc2C", "space_group": "P-3m1", "property": "phonon-limited electrical resistivity", "method": {"name": "An attempt at harmonic phonons and their coupling to each spin's electrons by linear response in PBEsol, without spin–orbit coupling", "program": "dft", "known_error": "It leaves out magnons and disorder of the spins, and in our tests it gave 0.24 to 0.79 times the measured resistivities of seven magnets that are ordered at 300 K, and Fe's current a polarisation of 21%, against 77% measured in a film (arXiv:2412.20531)."}, "notes": ["It's in PBEsol since the DFT code's linear response in r²SCAN doesn't take magnets.", "The remaining notes are on the crystal's structure and ground state.", "A real form can lie above another if it is made at high pressure or temperature. DFT can also misrank two forms, as r²SCAN puts rutile above anatase, and hcp Co above bcc."], "caution": "The crystal's structure or ground state is in some doubt; see the notes after the results.", "structure": {"cell": {"a": 3.338, "c": 5.611}, "sites": [["Sc", "2d", "1/3", "2/3", 0.2185], ["C", "1a", 0, 0, 0]], "relaxed_in": "r²SCAN", "starting_structure": "a calculated one from the Materials Project"}, "values": {"resistivity_300K_microohm_cm": null}, "ground_state": {"method": "r²SCAN", "program": "dft", "energy_above_hull_meV_per_atom": 26, "magnetic_order": "antiferromagnetic"}, "notes_on_the_results": {"notes": ["No value is given. PBEsol loses its moments, so the response would be of another state than the ground state's. Either state may be the real one.", "The remaining notes are on the crystal's structure and ground state.", "The crystal lies 26 meV per atom above another structure of this formula, one built by analogy with a form of Lu₂C, in space group R-3m.", "Only some starts reach its moments, and DFT often gives such a metal moments that the real one lacks, so this one's may not be real."]}, "run_times": {"this_property": ["PBEsol single point, 3 runs (6 atoms): from 6 s (98 k-points, spin-polarised) to 10 s (972 k-points, spin-polarised) on 4 vCPUs (AMD EPYC), summing to 23 s.", "PBEsol relaxation (6 atoms, 450 k-points, 6 steps): 10 s on 4 vCPUs (AMD EPYC).", "Together these used 2.2 vCPU-minutes."]}}